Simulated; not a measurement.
{"formula": "Sm3NbO4S3", "space_group": "Pna2_1", "property": "effective masses", "method": {"name": "r²SCAN without spin–orbit coupling or phonons, as the bare bands' conductivity masses, averaged over each edge's carriers at 300 K", "program": "Our DFT code and BoltzTraP2 26.3.1"}, "notes": ["A carrier's mass is the harmonic mean over directions.", "The distance to the next band is the least at one k-point, among the states within 0.1 eV of the edge.", "Real 4f levels, which are left out, can lie within the gap, and then take the place of a band edge.", "Coordinates of k are in the reciprocal axes of the conventional cell.", "The remaining notes are on the crystal's structure and ground state.", "Sm is calculated as trivalent, with its 4f electrons held in the core, so their moment and levels are left out. Its PAW file is pslibrary's, regenerated with an added f projector that was set by agreement with VASP.", "Sm's empty 4f level may really lie below the conduction band, and narrow the gap.", "The gap in r²SCAN is usually too narrow, unless a real 4f level lies inside it."], "caution": "Some of these results are doubtful; see the notes after them.", "structure": {"cell": {"a": 6.704, "b": 14.314, "c": 7.672}, "sites": [["Sm", "4a", 0.2178, 0.1555, 0], ["Sm", "4a", 0.2226, 0.9174, 0.2436], ["Sm", "4a", 0.2284, 0.1663, 0.4886], ["Nb", "4a", 0.1774, 0.9273, 0.7569], ["O", "4a", 0.1172, 0.8656, 0.9705], ["O", "4a", 0.1236, 0.8876, 0.5252], ["O", "4a", 0.1328, 0.0725, 0.2552], ["O", "4a", 0.1419, 0.0613, 0.7376], ["S", "4a", -0.0014, 0.7283, 0.2527], ["S", "4a", 0.0287, 0.4925, 0.4659], ["S", "4a", 0.0497, 0.2979, 0.2347]], "relaxed_in": "r²SCAN", "starting_structure": "a measured one from the Crystallography Open Database"}, "values": {"electron_mass_mₑ": 13, "electron_masses_by_direction_mₑ": {"along b": 11, "along c": 13, "along a": 15}, "electron_density_of_states_mass_mₑ": 15, "effective_density_of_conduction_states_at_300_K_per_cm3": 1.4e+21, "conduction_bottom_at": "zone-boundary point k = (0, 0.5, 0.5)", "distance_to_the_next_conduction_band_eV": 0.0, "hole_mass_mₑ": 1.4, "hole_masses_by_direction_mₑ": {"along a": 0.59, "along c": 4.5, "along b": 5.5}, "hole_density_of_states_mass_mₑ": 2.2, "effective_density_of_valence_states_at_300_K_per_cm3": 8.4e+19, "valence_top_at": "Γ", "distance_to_the_next_valence_band_eV": 0.0}, "ground_state": {"method": "r²SCAN", "program": "our DFT code", "energy_above_hull_meV_per_atom": 0, "magnetic_order_without_4f_moments": "none"}, "notes_on_the_results": {"notes": ["The conduction band comes within 0.02 eV of its bottom at Γ too.", "Two bands meet at the conduction bottom, to within 5 meV."], "on_the_method": {"known_error": "We have no test on bands as narrow as its electrons', whose masses depend strongly on the functional, and whose real carriers often hop as small polarons."}}, "run_times": {"this_property": ["Our DFT code, r²SCAN single point with band energies, 6 runs (44 atoms, 18 k-points): from 20 s (bands at 6 k-points) to 4.3 min (bands at 320 k-points) on 16 vCPUs (AMD EPYC), summing to 14 min.", "BoltzTraP2, band interpolation and Boltzmann transport (44 atoms, 14 bands, 374 irreducible k-points): 12 s on 4 vCPUs (AMD EPYC).", "Together these used 3.7 vCPU-hours."]}}